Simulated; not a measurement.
{"formula": "CoAu2Zn8", "space_group": "Immm", "property": "magnetic moments under pressure", "method": {"name": "r²SCAN, from cells of slightly less and more volume with the shape and atoms relaxed, at 0 K", "program": "dft", "known_error": "In our tests of r²SCAN on three strongly magnetic metals, the net moment's fall with pressure was within 12% of the measured one in two of them, but three times too small in YFe₂, and in 29 crystals whose d ln m/d ln V was 1 or more, another meta-GGA found no magnetic order in half, and typically differed by a factor of two in the rest."}, "notes": ["The values leave out spin–orbit coupling.", "The remaining notes are on the crystal's structure and ground state.", "r²SCAN puts the magnetic metals Cr, Fe and Co too low in energy beside many of their compounds, so one that has been made can seem unstable, most of all where that element is among its competing phases.", "r²SCAN can give a metal moments that are too large, or that the real one lacks, and can choose the wrong order."], "caution": "Some of these results are doubtful; see the notes after them.", "values": {"log_moment_slope_with_log_volume": null, "hydrostatic_bulk_modulus_GPa": null}, "structure": {"cell": {"a": 4.223, "b": 7.022, "c": 10.84}, "sites": [["Co", "2a", 0, 0, 0], ["Au", "4i", 0, 0, 0.2893], ["Zn", "4h", 0, 0.1983, 0.5], ["Zn", "4j", 0.5, 0, 0.1376], ["Zn", "8l", 0, 0.2932, 0.1363]], "relaxed_in": "r²SCAN", "starting_structure": "a calculated one from the Alexandria database"}, "ground_state": {"method": "r²SCAN", "program": "dft", "energy_above_hull_meV_per_atom": 33, "magnetic_order": "antiferromagnetic"}, "notes_on_the_results": {"notes": ["Under pressure the cell's shape doesn't follow smoothly, so the numbers that follow may be far off, and don't count as results. With 2% less and more volume (steps of 0.02 in ln V), and the shape and atoms relaxed, in the same magnetic order, the pressure changes by +2.29 and −2.03 GPa, which is a bulk modulus of 108 GPa. Each 1% of volume changes a by 0.14%, b by 0.56% and c by 0.30%. The integral of the spin density's size, which is 0.17 μB per atom, changes by −2.60% when squeezed and by +2.43% when stretched, so d ln m/d ln V is 1.26.", "The remaining notes are on the crystal's structure and ground state.", "In its magnetic order, a distortion strains the crystal by up to 2.3% and shifts atoms by up to 0.10 Å, which is averaged out in the structure that is given."]}, "run_times": {"this_property": ["r²SCAN relaxation in a fixed cell, 9 runs (22 atoms, 288 k-points, spin-polarised): from 47 s (3 steps) to 1.7 min (4 steps) on 16 vCPUs, summing to 11 min."]}}